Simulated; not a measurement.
{"formula": "Ba2AgIn3Ge4", "space_group": "P-4m2", "property": "orbital make-up of the electronic states", "method": {"name": "r²SCAN, with Löwdin's projections of the states", "program": "our DFT code", "known_error": "In our tests on 61 crystals, our DFT code and VASP agreed within 0.05 eV on a centre and 1 point on a share nine times in ten, but another choice of orbitals often changes a share by 10 to 60% of itself, and typically moves a centre by 0.1 eV, or by 0.3 for an early metal's d and 0.7 for a metal's p."}, "notes": ["Our DFT code projects the states on free atoms' orbitals, made orthogonal by Löwdin's method, and our own script averages over energy, so counts and shares are approximate.", "A shell's centre is the mean energy of the middle 80% of its filled states, over all its element's atoms, and its marks are the means around their 10% and 90% points. Its count includes its share of the bonds, so a formally empty shell has one too.", "Energies are from the Fermi level, and states are counted down to −12 eV, or −17 for Ba 5p, In 5s, In 5p, Ge 4s and Ge 4p. A shell may have gaps between its marks, so its centre is a mean and needn't be a level. Weight in a distant band can pull a mark far out, and the centre too.", "Densities of states are of both spins, and are converged to about 5%, except beside narrow peaks and in dips. Those at the Fermi level are averaged over about 0.1 eV, so beside a steep edge they take in its tail.", "The rest of the states lies in shells that aren't named, such as most elements' outer s, or in no orbital, as between the atoms. Most metals' empty p shells aren't projected on, so their neighbours' counts and shares take in part of that weight.", "The empty d shell of Ba is projected on for the shares, and not for the counts.", "The d shell of Ba is wide enough to take in part of the neighbours' states, so its weight at the Fermi level can be too high.", "These states are calculated without spin–orbit coupling, which would split Ba 5p and In 5p."], "structure": {"cell": {"a": 4.898, "c": 10.808}, "sites": [["Ba", "2g", 0, 0.5, 0.25], ["Ag", "1a", 0, 0, 0], ["In", "1b", 0.5, 0.5, 0], ["In", "2g", 0, 0.5, 0.6243], ["Ge", "1c", 0.5, 0.5, 0.5], ["Ge", "1d", 0, 0, 0.5], ["Ge", "2g", 0, 0.5, 0.873]], "relaxed_in": "r²SCAN", "starting_structure": "a calculated one from the Alexandria database"}, "values": {"filled_shells": {"Ba 5p": {"electrons_per_atom": 6.0, "centre_eV": -14.23, "lower_mark_eV": -14.3, "upper_mark_eV": -13.7}, "Ag 4d": {"electrons_per_atom": 9.8, "centre_eV": -4.81, "lower_mark_eV": -5.3, "upper_mark_eV": -3.9}, "In 5s": {"electrons_per_atom": 1.1, "centre_eV": -6.29, "lower_mark_eV": -10.1, "upper_mark_eV": -2.7}, "In 5p": {"electrons_per_atom": 2.1, "centre_eV": -4.2, "lower_mark_eV": -10.0, "upper_mark_eV": -1.1}, "Ge 4s": {"electrons_per_atom": 1.5, "centre_eV": -8.4, "lower_mark_eV": -10.4, "upper_mark_eV": -3.1}, "Ge 4p": {"electrons_per_atom": 3.1, "centre_eV": -2.81, "lower_mark_eV": -6.7, "upper_mark_eV": -0.7}}, "states_at_the_fermi_level_per_eV_per_atom": 0.34, "mean_states_per_eV_per_atom_in_ranges_from_the_fermi_level": {"−1.5 to 0 eV": 0.37, "−0.3 to 0 eV": 0.26, "0 to 0.3 eV": 0.3, "0 to 1.5 eV": 0.41}, "shares_at_the_fermi_level_percent": {"Ge 4p": 44, "In 5p": 17, "Ba 5d": 13, "In 5s": 9, "Ge 4s": 8, "Ag 4d": 1, "the rest": 8}, "states_at_the_fermi_level_per_eV_per_atom_of_its_element": {"Ba 5d": 0.22, "Ag 4d": 0.05, "In 5s": 0.11, "In 5p": 0.19, "Ge 4s": 0.066, "Ge 4p": 0.37}}, "ground_state": {"method": "r²SCAN", "program": "our DFT code", "energy_above_hull_meV_per_atom": 64, "magnetic_order": "none"}, "notes_on_the_results": {"notes": ["Within 1.5 eV of the Fermi level the density of states, per eV and atom and averaged over about 0.1 eV, is highest (0.60) at the upper end of that range. Within 1.5 eV of the Fermi level it is lowest (0.25) at −0.25 eV."]}, "run_times": {"this_property": ["Our DFT code, r²SCAN single point with density of states, 2 runs (10 atoms, 196 k-points, 1,176-point k-mesh for the density of states): 23 to 56 s each on 16 vCPUs.", "Of these, the runs added for the analysis of the shells (methods run: r²SCAN) used 6.1 vCPU-minutes.", "Of these, the runs added for the analysis of the Fermi level (methods run: r²SCAN) used 15 vCPU-minutes.", "A calculation may also rest on runs that weren't added for it."]}}